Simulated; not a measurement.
{"formula": "CaBi2O4", "space_group": "C2/c", "property": "surface energy and band edges", "of": {"face": "(1 0 -1)", "termination": "O, with O at 0.11 Å and Ca2Bi2 at 0.81 Å beneath it as cut"}, "method": {"name": "r²SCAN on a slab, with HSE06 for the band edges that are marked so", "program": "dft", "known_error": "In our tests on ten faces, ionisation energies were on average 0.4 eV off in HSE06 and 0.8 in r²SCAN, and up to 1.1 and 1.7 too low (MgO), and seven faces' affinities 0.3 and 0.4 eV off on average, and up to 0.9 and 1.2; the surface energy is untested."}, "notes": ["The cut breaks 4.9 Ca–O (2.31 to 2.36 Å) bonds per nm², for the two new faces together.", "The slab is bare and stoichiometric. A learned potential (PET-OMat) chose its cut and starting positions, from which r²SCAN relaxed it, with its middle held. A reconstruction may have been missed.", "The remaining notes are on the crystal's structure and ground state.", "With spin–orbit coupling a gap in r²SCAN is usually too narrow, so it needn't be nearer the real one than the gap without."], "caution": "The crystal's structure or ground state is in some doubt; see the notes after the results.", "structure": {"cell": {"a": 16.814, "b": 11.64, "c": 12.342, "beta": 125.02}, "sites": [["Ca", "8f", 0.0469, 0.1007, 0.4188], ["Ca", "8f", 0.2066, 0.2129, 0.3365], ["Bi", "8f", 0.0624, 0.4065, 0.4395], ["Bi", "8f", 0.0844, 0.26, 0.9888], ["Bi", "8f", 0.1472, 0.0976, 0.7683], ["Bi", "8f", 0.1911, 0.4618, 0.7844], ["O", "8f", 0.004, 0.1069, 0.9242], ["O", "8f", 0.0597, 0.3657, 0.6054], ["O", "8f", 0.0644, 0.2834, 0.1392], ["O", "8f", 0.1019, 0.062, 0.2844], ["O", "8f", 0.1452, 0.2722, 0.4532], ["O", "8f", 0.1873, 0.0826, 0.6356], ["O", "8f", 0.2002, 0.4899, 0.6216], ["O", "8f", 0.2239, 0.1844, 0.1595]], "relaxed_in": "r²SCAN", "starting_structure": "a calculated one from the Materials Project", "slab": {"atoms": 168, "thickness_A": 18.2, "surface_cell": {"a": 11.64, "b": 14.03, "gamma": 90.0}}}, "values": {"surface_energy_J_per_m2": 0.28, "ionisation_energy_eV": 5.18, "electron_affinity_eV": 2.15, "ionisation_energy_hse06_eV": 5.63, "electron_affinity_hse06_eV": 1.96, "gap_at_face_eV": 3.03, "tensile_surface_stress_averaged_over_directions_N_per_m": 0.4, "outer_atoms_move_out_from_slab_middle_A": {"O": -0.1}}, "ground_state": {"method": "r²SCAN", "program": "dft", "energy_above_hull_meV_per_atom": 0, "magnetic_order": "none"}, "notes_on_the_results": {"notes": ["The values leave out spin–orbit coupling, which takes the crystal's gap from 3.03 to 2.91 eV, and can move both band edges.", "The remaining notes are on the crystal's structure and ground state.", "Learned potentials relaxed some other structures of this formula and put them higher, and DFT didn't calculate them, so one may still be lower.", "The ground state's band edges weren't searched for again with spin–orbit coupling, so its gap with that may be too wide.", "Without spin–orbit coupling, a wide gap in r²SCAN of an oxide of Bi is typically within about 10% of the measured edge of absorption."]}, "run_times": {"this_property": ["The learned potential PET-OMat, first guess at the structure, which DFT may not use (56 atoms): 15 s on 4 vCPUs (AMD EPYC).", "The learned potential PET-OMat, screening and relaxations of candidate slabs, 4 runs: from 2.9 min (at most 128 atoms, 1 face) to 8.1 min (at most 200 atoms, 3 faces) on 16 vCPUs, summing to 23 min.", "r²SCAN relaxation in a fixed cell, 6 runs (4 k-points, cell with vacuum): from 2.0 min (112 atoms, 6 steps) to 3.8 min (168 atoms, 6 steps) on 16 vCPUs (AMD EPYC), summing to 17 min.", "r²SCAN single point, 12 runs: from 19 s (56 atoms, 12 k-points) to 2.9 min (168 atoms, 4 k-points, cell with vacuum) on 16 vCPUs (AMD EPYC), summing to 14 min.", "r²SCAN single point with band energies, 4 runs: from 15 s (56 atoms, 9 k-points, bands at 1 k-point) to 6.1 min (168 atoms, 4 k-points, bands at 14 k-points, cell with vacuum) on 16 vCPUs (AMD EPYC), summing to 17 min.", "HSE06 single point with band energies (56 atoms, 9 k-points, bands at 1 k-point): 51 s on 32 vCPUs (AMD EPYC).", "HSE06 single point, 3 runs (112 atoms, cell with vacuum): from 56 min (2 k-points) to 3.6 h (4 k-points) on 32 vCPUs (Intel Xeon), summing to 7.8 h.", "Together these used 267 vCPU-hours.", "These runs were for 3 cuts of its faces together."]}}